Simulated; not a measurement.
{"formula": "Zn2GeSiN4", "space_group": "P2_1", "property": "point defect", "of": {"defect": "Zn vacancy", "site": ["Zn", "2a", 0.0787, 0, 0.3721]}, "method": {"name": "r²SCAN supercell at one k-point, searched from several starting structures in PBEsol, corrected for its size, and set against HSE06's band edges", "program": "VASP 6.6.1, with our DFT code for the band edges and the permittivity, and pydefect 0.10.1 for the correction", "known_error": "This sort of defect wasn't checked systematically, but donors' levels deeper than 0.1 eV were 0.4 eV from measured ones on average, and anion vacancies' 0.6 eV, and localised holes were up to 0.8 eV too deep; formation energies were 0.5 eV off for Schottky and Frenkel pairs, nearly all in halides, and a like calculation of neutral oxygen vacancies was 0.8 eV off."}, "notes": ["At a charge of 0 or above, the vacancy's holes can bond the anions around it in many ways. So further starting structures brought those anions together, or moved one towards the empty site. The most promising new structures, if any, were also relaxed in r²SCAN, and count where it finds them clearly lower. A still lower one isn't ruled out.", "The remaining notes are on the crystal's structure and ground state.", "The gap in r²SCAN is typically 20 to 30% too narrow, by our tests."], "caution": "Some of these results are doubtful; see the notes after them.", "structure": {"cell": {"a": 5.343, "b": 5.098, "c": 6.342, "beta": 90.25}, "sites": [["Zn", "2a", 0.0787, 0, 0.3721], ["Zn", "2a", 0.4106, 0.5009, 0.8788], ["Ge", "2a", 0.4245, 0.503, 0.3704], ["Si", "2a", 0.0742, -0.0011, 0.8786], ["N", "2a", 0.0573, 0.3423, 0.9035], ["N", "2a", 0.091, 0.4007, 0.3482], ["N", "2a", 0.3864, 0.8991, 0.8603], ["N", "2a", 0.4361, 0.8653, 0.3879]], "relaxed_in": "r²SCAN", "starting_structure": "a calculated one from the Materials Project"}, "values": {"host_band_gap_eV": 4.16, "stable_charges": [0, -1, -2], "further_charges_may_be_stable": true, "transition_levels": [{"charges": "0/-1", "above_valence_band_eV": null, "below_conduction_band_eV": null}, {"charges": "-1/-2", "above_valence_band_eV": 1.71, "below_conduction_band_eV": 2.45, "kind": "hole localised at the defect"}], "formation_energy_with_fermi_level_at_valence_band_top_eV": {"0": null, "-1": 6.58, "-2": 8.29}, "formation_energy_with_fermi_level_in_mid_gap_eV": 4.13, "growth_for_these_energies": {"chemical_potentials_from_elements_at_0_K_eV": {"Zn": 0.0}, "in_equilibrium_with": ["the phases into which the crystal would decompose, in its place", "elemental Ge", "elemental Zn", "solid ZnGeN₂ from the Materials Project"]}, "unpaired_electrons": {"-1": 1, "-2": 0}, "capture_of_a_carrier": {"charge_before": -1, "captures": "electron", "zero_phonon_line_eV": 2.45, "relaxation_energy_eV": 0.68, "mean_phonon_energy_meV": 73, "huang_rhys_factor": 9.3, "classical_barrier_to_nonradiative_capture_eV": 1.16, "emission_peak_if_radiative_eV": 1.77, "emission_width_at_300_K_eV": 0.55}}, "ground_state": {"method": "r²SCAN", "program": "our DFT code", "energy_above_hull_meV_per_atom": 6, "magnetic_order": "none"}, "notes_on_the_results": {"notes": ["Charges from +4 to −2 were calculated, in a supercell of 64 atoms whose images lie 9.7 Å apart. There, at one mean-value k-point, away from Γ, VASP relaxed 50 defect structures with PBEsol, and then, with r²SCAN, the best at each charge that the defect held. A relaxation stops, often at its first step in the second functional, once it is predicted to gain under 4 meV more in the first or 8 meV in the second, and that gain is counted. One that runs out of steps may have up to 50 meV left. The size correction (after Kumagai and Oba) uses a static permittivity of 9.3 to 10.1 by axis. Of two sites it is on the one that is lowest at a charge of −2, by 0.05 eV in PBEsol. Its other charges were started only there, and on another site its levels may differ.", "Aligned by the mean electrostatic potential, HSE06's valence-band top lies 0.68 eV below r²SCAN's, and its conduction-band bottom 0.26 eV above r²SCAN's, whose gap is 3.22 eV with the supercell's settings. Unless it is said below, a deep level stays put while those edges move, so its depth changes by that edge's shift.", "The level (0/−1) isn't given: a further hole may well be held like the one before it, but this method can't show how deeply. At the level (−1/−2) the hole is localised on a single N (one with 1 Ge, 1 Si and 1 Zn neighbours). Its energy is taken from the orbital that it empties, in the distorted cell with that orbital filled, since r²SCAN would spread it out, and moves with the valence-band top from r²SCAN to HSE06. It isn't known whether the defect can turn positive.", "At a charge of −2, its 4 nearest N (at first 2.03 to 2.06 Å away) move about 0.1 Å outwards. At a charge of −1 the defect has the localised hole. 61% of its orbital is on one N, with 10% on another N nearby. The first N's bond to Si, of 1.69 Å, lengthens by 0.06 Å, its bond to Ge, of 1.81 Å, lengthens by 0.07 Å, and its bond to Zn, of 1.98 Å, lengthens by 0.03 Å.", "By these energies the crystal can't form from N₂ at 1000 K and 1 bar (−1.03 eV for N), so, of the growths that its competing phases allow, the one that needs the least of that gas is taken, whether or not it is the best. These energies put the crystal 6 meV per atom above its competing phases of other formulas, which is within the functional's error, so it is taken as level with them, which narrows the chemical potentials' range or fixes them.", "At a charge of −1 the defect can capture an electron from the conduction-band bottom, which frees 2.45 eV. The atoms then move, by 1.4 amu^½ Å in mass-weighted distance, and give 0.68 eV to phonons, so the emission peaks at 1.77 eV. Of that relaxation, 0.20 eV is the correction for the cell's size, mostly for the ions' polarisation beyond it. The motion and its forces are only those within the cell. By the forces that set off that motion, the phonons' mean energy is 73 meV, and so the Huang–Rhys factor is 9.3. That makes the band 0.52 eV wide at half its height in the cold, and 0.55 eV at 300 K. The two states' parabolas cross 1.2 eV up, which is the classical barrier to capture without light. Any error in HSE06's gap passes into these energies. Stiff modes rule the phonons' mean energy, so the Huang–Rhys factor is a lower bound. In our tests in GaN, this method's emission peaks were 0.15 to 0.9 eV too low.", "These further numbers aren't settled. States at a charge of +4, +1 and 0 aren't counted, since this method can't put a further, loosely held hole on the same footing as the trapped first one. If they are counted, then by r²SCAN's own states, at +4, +3, +2, +1, 0, −1 and −2, without the trapped one, (+4/+1) lies 0.06 eV above the valence-band top, the metastable (0/−1) lies 1.30 eV above the valence-band top and (+1/−2) lies 1.31 eV above the valence-band top. A carrier in a wide orbital is counted from its band edge there, and moves with it from r²SCAN to HSE06. The energy of so spread a hole depends on the cell. At its one k-point, the perfect crystal's highest filled level lies 0.09 eV below the valence-band top.", "With the Fermi level at the valence-band top, Ge on Zn's site and a distant vacancy of Ge together cost 5.4 eV less, so there this vacancy may turn into such a pair.", "These numbers aren't settled, and are only for information. With the Fermi level at the valence-band top, the formation energy came out at 6.44 eV or less at a charge of 0. A bound isn't a run's energy, but that of the next charge with a weakly bound carrier added.", "With the Fermi level less than 0.01 eV below the conduction-band bottom its energy is below zero, so it would form until it had pushed the Fermi level back.", "HSE06 often makes so wide a gap too narrow, by a few tenths of an eV or, in the widest, by over 2 eV, so levels may lie further from one edge or both than is given, and one just inside the true gap may be missed. The edges' error also passes into the formation energies of charged states, and of those with a shallow or localised carrier."]}, "run_times": {"this_property": ["Our DFT code, r²SCAN single point (16 atoms, 54 k-points): 17 s on 4 vCPUs (Intel Xeon Platinum 8259CL).", "Our DFT code, HSE06 single point with band energies (16 atoms, 36 k-points, bands at 3 k-points): 67 s on 16 vCPUs (Intel Xeon).", "Our DFT code, r²SCAN single point with band energies (16 atoms, 108 k-points, bands at 4 k-points): 25 s on 4 vCPUs (Intel Xeon 6975P-C).", "Our DFT code, r²SCAN DFPT Γ-point phonons, permittivity and Born charges with their ground state (16 atoms, 54 k-points, further k-points of its own for the field's response): 1.7 min on 4 vCPUs (Intel Xeon 6975P-C).", "pydefect, finite-size charge corrections, 54 runs: 1 to 3 s each on 4 vCPUs, summing to 1.7 min.", "Its runs, timed or not, include those on the perfect crystal, and any on an element, but not those behind its hull of competing phases."]}}